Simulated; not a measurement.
{"formula": "CaAuBi", "space_group": "P6_3mc", "property": "electric field gradients and quadrupole couplings", "method": {"name": "r²SCAN+rVV10", "program": "dft", "known_error": "These runs use's own PAW data, which differ from the ground state's."}, "notes": ["Spin–orbit coupling is left out, which can move the gradients at and beside Au and Bi. In our tests it moved some heavy elements' by next to nothing, and Bi's in Bi₂Se₃ by over half.", "The remaining notes are on the crystal's structure and ground state.", "A real form can lie above another if it is made at high pressure or temperature. DFT can also misrank two forms, as r²SCAN puts rutile above anatase, and hcp Co above bcc."], "caution": "Some of these results are doubtful; see the notes after them.", "structure": {"cell": {"a": 4.783, "c": 7.773}, "sites": [["Ca", "2a", 0, 0, 0], ["Au", "2b", "1/3", "2/3", 0.1755], ["Bi", "2b", "1/3", "2/3", 0.7786]], "relaxed_in": "r²SCAN+rVV10", "starting_structure": "a calculated one from the Materials Project"}, "values": {"sites": {"Ca": {"Vzz_1e21_V_per_m2": 0.83, "asymmetry": 0.0, "isotope": "43Ca", "quadrupole_coupling_size_MHz": 0.818, "highest_NQR_line_MHz": 0.175}, "Au": {"Vzz_1e21_V_per_m2": 5.41, "asymmetry": 0.0, "isotope": "197Au", "quadrupole_coupling_size_MHz": 71.5, "highest_NQR_line_MHz": 35.8}, "Bi": {"Vzz_1e21_V_per_m2": 3.39, "asymmetry": 0.0, "Vzz_axis": "along c (towards a neighbouring Au)", "isotope": "209Bi", "quadrupole_coupling_size_MHz": 34.6, "highest_NQR_line_MHz": 5.77}}}, "ground_state": {"method": "r²SCAN+rVV10", "program": "dft", "energy_above_hull_meV_per_atom": 38, "magnetic_order": "none"}, "notes_on_the_results": {"notes": ["The gradients are for atoms at rest. Vzz is the tensor's principal value of largest size. A coupling is the size of eQVzz/h, for the isotope's tabulated quadrupole moment Q (Stone, IAEA, INDC(NDS)-0833, 2021, and for Bi arXiv:2503.19488).", "By Löwdin's projections in the DFT code, Bi's p orbital along the axis of Vzz holds 1.30 electrons, and the two across it 1.32 each on average. These counts move charge from anions to cations, so they compare only between sites with like neighbours, and to about 0.03 electron. In our tests an imbalance of under 0.2 electron followed the gradient poorly.", "The gradient at Au is less sure than the known error says. Those of linear gold(I) were 11 to 38% too small, and those of square-planar gold(III) up to 1.9 mm/s off, most of all where the measured one is near zero.", "At Ca and Au, a coarser mesh of k-points may change the gradient by up to a quarter, or by 0.04 × 10²¹ V/m² where it is small.", "The remaining notes are on the crystal's structure and ground state.", "The crystal lies 38 meV per atom above another structure of this formula, a measured one (COD 1510599) in space group F-43m."]}, "run_times": {"this_property": ["r²SCAN+rVV10 single point with electric field gradients (6 atoms, 3,179 k-points): 56 s on 4 vCPUs (Intel Xeon).", "r²SCAN+rVV10 single point with electric field gradients on a coarser k-mesh as a check (6 atoms, 1,352 k-points): 29 s on 4 vCPUs (Intel Xeon).", "r²SCAN+rVV10 single point (6 atoms, 847 k-points): 22 s on 4 vCPUs (AMD EPYC).", "Together these used 7.1 vCPU-minutes."]}}